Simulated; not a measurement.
{"formula": "HfZrO4", "space_group": "Cmmm", "property": "point defect", "of": {"defect": "Ta on Zr's site"}, "method": {"name": "r²SCAN supercell at one k-point, searched from several starting structures in PBEsol, relaxed in VASP, given its energies by single points in our DFT code, corrected for its size, and set against HSE06's band edges, with VASP's changes of energy in a larger supercell of 144 atoms", "program": "VASP 6.6.1 for the supercells' structures, with our DFT code for their energies, our DFT code for the band edges and the permittivity, and pydefect 0.10.1 for the correction", "known_error": "Twenty donors' levels were 0.15 eV from measured ones on average, but the seven deeper than 0.1 eV were 0.4 off and the worst 1.4; formation energies were 0.5 eV off for Schottky and Frenkel pairs, nearly all in halides, and a like calculation of neutral oxygen vacancies was 0.8 eV off; those tests had no larger supercell. All those tests but the oxygen vacancies' had VASP's energies for the supercells, and not our DFT code's. The cells weren't relaxed again in our DFT code, which would usually change the energies only slightly. A capture's relaxation and emission peak are more sensitive to that."}, "notes": ["Charges from +1 to −3 were calculated, in a supercell of 72 atoms whose images lie 9.7 Å apart. There, at one mean-value k-point, away from Γ, VASP relaxed 26 defect structures with PBEsol, and then, with r²SCAN, the best at each charge that the defect held. A relaxation stops, often at its first step in the second functional, once it is predicted to gain under 4 meV more in the first or 8 meV in the second, and that gain is counted. One that runs out of steps may have up to 50 meV left. The size correction (after Kumagai and Oba) uses a static permittivity of 27 to 32 by axis.", "Where Ta has a partly filled d or f shell, its levels are less sure, since r²SCAN misplaces such a shell.", "Each charge's spin was chosen at a k-point that splits degenerate levels, and in PBEsol unless another came close there, so a higher one may be the true one. Only the nearest neighbours are listed, so longer bonds may be left out. HSE06 often makes so wide a gap too narrow, by a few tenths of an eV or, in the widest, by over 2 eV, so levels may lie further from one edge or both than is given, and one just inside the true gap may be missed. The edges' error also passes into the formation energies of charged states, and of those with a shallow or localised carrier.", "Spin–orbit coupling is left out, though it is strong in the 5d shell of Ta, so any level or spin that involves that shell is less sure.", "The remaining notes are on the crystal's structure and ground state.", "The gap in r²SCAN is typically 20 to 30% too narrow, by our tests."], "caution": "Some of these results are doubtful; see the notes after them.", "values": {"host_band_gap_eV": 5.3, "stable_charges": [1, 0], "further_charges_may_be_stable": true, "transition_levels": [{"charges": "+1/0", "above_valence_band_eV": 4.52, "below_conduction_band_eV": 0.78}], "formation_energy_with_fermi_level_at_valence_band_top_eV": {"+1": -4.07, "0": 0.45}, "formation_energy_with_fermi_level_in_mid_gap_eV": -1.42, "growth_for_these_energies": {"favours_the_defect": "most", "chemical_potentials_from_elements_at_0_K_eV": {"Ta": -0.11, "Zr": -2.66}, "in_equilibrium_with": ["the phases into which the crystal would decompose, in its place", "solid ZrO₂ from the Materials Project", "solid Ta₄O₅ (structure by analogy)", "solid Ta₂O₅ (structure by analogy)"]}, "unpaired_electrons": {"+1": 0, "0": 1}, "capture_of_a_carrier": {"charge_before": 0, "captures": "hole", "zero_phonon_line_eV": 4.52, "relaxation_energy_eV": null, "mean_phonon_energy_meV": null, "huang_rhys_factor": null, "classical_barrier_to_nonradiative_capture_eV": null, "emission_peak_if_radiative_eV": null, "emission_width_at_300_K_eV": null}}, "structure": {"cell": {"a": 6.856, "b": 6.871, "c": 3.238}, "sites": [["Hf", "2a", 0, 0, 0], ["Zr", "2c", 0.5, 0, 0.5], ["O", "4g", 0.3043, 0, 0], ["O", "4j", 0, 0.1935, 0.5]], "relaxed_in": "r²SCAN", "starting_structure": "a calculated one from the Materials Project"}, "ground_state": {"method": "r²SCAN", "program": "our DFT code", "energy_above_hull_meV_per_atom": 52, "magnetic_order": "none"}, "notes_on_the_results": {"notes": ["Aligned by the mean electrostatic potential, HSE06's valence-band top lies 0.70 eV below r²SCAN's, and its conduction-band bottom 0.43 eV above r²SCAN's, whose gap is 4.17 eV with the supercell's settings. These values leave out spin–orbit coupling, which hardly changes the ground state's gap. Unless it is said below, a deep level stays put while those edges move, so its depth changes by that edge's shift.", "The formation energies and levels are from single points in our DFT code with r²SCAN, at the same k-point, on the structures that VASP relaxed: the perfect cell's and the defect's at charges of +1, 0, −1, −2 and −3. The elements' energies are our DFT code's too, as the chemical potentials are. The structures, the spins, the orbitals that decide which states count, the changes in the larger supercell and the relaxation that follows a capture are VASP's. So are r²SCAN's own gap and band edges above, and the energy by which the perfect crystal traps a carrier, which therefore compares only roughly with the energies here.", "With r²SCAN, VASP also relaxed the states that are stable or nearly so in a larger supercell, of 144 atoms whose images lie 13.7 Å apart, and corrected them likewise. That changed their energies by 0.00 eV at +1, −0.05 eV at 0, −0.04 eV at −1, −0.18 eV at −2 and −0.26 eV at −3. The results include those changes, while the structures, the relaxation that follows a capture and any other state's energy are the first cell's. Counting from the valence-band top, the first cell alone gave (+1/0) at 4.57 eV; (0/−2) at 4.99 eV; (−2/−3) at 5.21 eV. Not all of that is settled.", "At a charge of +1, it has 6 O at 2.00 to 2.04 Å, where Zr had 6 O at 2.10 Å. At a charge of 0, with one unpaired electron and 75% of the atoms' spin on one Ta, it has 6 O at 2.03 to 2.11 Å, where Zr had 6 O at 2.10 Å. At a charge of −2, with one unpaired electron and 76% of the atoms' spin on one Ta and one Zr, it has 6 O at 2.00 to 2.22 Å, where Zr had 6 O at 2.10 Å. At a charge of −3, it has 6 O at 1.98 to 2.26 Å, where Zr had 6 O at 2.10 Å, and lies 0.3 Å off the site.", "These energies put the crystal 52 meV per atom above its competing phases of other formulas, so it is taken as level with them, which narrows the chemical potentials' range or fixes them.", "At a charge of 0 the defect can capture a hole from the valence-band top, which frees 4.52 eV. The energy that the atoms then give to phonons is too sensitive to the small forces that were left on the initial structure, so it isn't given, and nor is what follows from it. Any error in HSE06's gap passes into these energies. Transitions within Ta's own d or f shells weren't calculated. The hole is taken from its band's edge, though by this method it first traps itself in this crystal, by 0.34 eV, which would lower the zero-phonon line by as much.", "At a charge of −2, but for the move of the conduction-band bottom to HSE06's, electrons are bound hardly more deeply than in the perfect crystal, if at all, and may lie on the host. So that charge isn't counted. Whether a charge more negative than 0 is stable isn't known, since that turns on an energy that this method can't give.", "These numbers aren't settled, and are only for information. With the Fermi level at the valence-band top, the formation energy came out at 5.45 eV at a charge of −1, 10.28 eV at −2 and 15.41 eV at −3. Counted from the valence-band top, the runs put the level (0/−2) at 4.92 eV and the level (−2/−3) at 5.13 eV.", "O₂ is taken as no richer than at 1000 K and 1 bar, and all else is at 0 K. With the Fermi level less than 4.07 eV above the valence-band top its energy is below zero, so it would form until it had pushed the Fermi level back. No growth is in equilibrium with so unstable a crystal. Its own atoms' chemical potentials are on average 0.05 eV higher than those that are used, and one element's may be many times that, which would shift the formation energies, but not the levels.", "This defect has no settled list of stable charges in HSE06 or DD-RSH-CAM, so the functionals aren't compared on those, or on whether it has donor or acceptor levels. The one level that can be compared is (+1/0): r²SCAN, HSE06 and DD-RSH-CAM put it 85%, 83% and 78% of the way up their gaps, and differ by 7% of the gap. Levels that aren't settled in HSE06 or DD-RSH-CAM are left out of this comparison, and the functionals may differ more on those. These results aren't independent: each hybrid starts from r²SCAN's structures and spins and tries no other charge, and r²SCAN takes HSE06's band edges. The programs differ too, since r²SCAN's energies are our DFT code's and a hybrid's are VASP's, which can account for part of any disagreement. In r²SCAN, the two programs put this defect's levels up to 0.09 eV apart, or 1.6% of the gap.", "The remaining notes are on the crystal's structure and ground state.", "Another structure of this formula, one from the Materials Project in space group I4_1md, lies 15 meV per atom below the crystal."]}, "run_times": {"this_property": ["Our DFT code, r²SCAN single point, 7 runs: from 6 s (6 atoms, 128 k-points) to 2.5 min (72 atoms, 1 k-point, spin-polarised, charged cell) on 4 vCPUs, summing to 8.3 min.", "Our DFT code, HSE06 single point (6 atoms, 64 k-points): 6 s on 16 vCPUs (AMD EPYC).", "Our DFT code, r²SCAN single point with band energies (6 atoms, 216 k-points, bands at 4 k-points): 4 s on 4 vCPUs (AMD EPYC).", "Our DFT code, r²SCAN DFPT Γ-point phonons, permittivity and Born charges with their ground state (6 atoms, 128 k-points, further k-points of its own for the field's response): 28 s on 4 vCPUs (AMD EPYC).", "pydefect, finite-size charge corrections, 33 runs: 2 to 4 s each on 4 vCPUs, summing to 94 s.", "Its runs, timed or not, include those on the perfect crystal, and any on an element, but not those behind its hull of competing phases."]}}